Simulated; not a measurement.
{"formula": "Ba2AlSbAs", "space_group": "P2_1/m", "property": "optical response and colour of a metal", "method": {"name": "r²SCAN+rVV10", "program": "dft", "known_error": "In our tests on 21 metals, its reflectance near 633 nm missed the measured one by 4 percentage points in the median, but by 19 to 28 in copper, TiN and AuAl₂, and in an earlier test by 38 in VN."}, "notes": ["The spectrum is that of independent particles, without local fields or spin–orbit coupling. The free electrons' damping isn't calculated, but taken as 0.1 eV. The transitions between bands are smeared by 0.1 eV, and their lifetimes, which would smooth peaks and dips, are left out.", "A reflectance is a flat surface's at normal incidence, and the colour is that of its mirror reflection in daylight. They and ε are means over polarisations. The film is free-standing and has that mean ε, and the sunlight is AM1.5G. The sphere is far smaller than the wavelength, and a value for a range is a mean over photon energy.", "The lowest plasmon is taken as the first energy at which ε₁ rises through zero with an ε₂ under 2, or under 5 if that zero is sharp. The strongest peak of energy loss can lie far higher. Over 8 eV ε₁ often grazes zero, so the plasmon can be many eV wide, and another zero could have counted. Its energy hasn't been tested against measurement."], "values": {"unscreened_plasma_energy_of_free_electrons_eV": 2.27, "least_unscreened_plasma_energy_over_polarisations_eV": 0.97, "polarisation_of_plasmon_and_onset": "in the direction in which the crystal conducts best", "lowest_plasmon_eV": 10.94, "interband_onset_eV": null, "reflectance_percent": {"450 nm": 33, "550 nm": 29, "633 nm": 28, "650 nm": 29}, "permittivity_at_633_nm": {"ε1": 7.2, "ε2": 6.0}, "interband_ε2": {"0.5 eV": 2.3, "0.75 eV": 4.4, "1 eV": 7.4, "1.25 eV": 7.2, "1.5 eV": 4.3, "2 eV": 5.7, "3 eV": 9.5, "5 eV": 7.7}, "colour_CIELAB": {"L*": 61, "a*": 0, "b*": -5, "C*": 5}, "sunlight_absorbed_by_an_opaque_piece_percent": 68, "daylight_through_a_10_nm_film_percent": 52, "width_of_hyperbolic_range_eV": 0.53, "absorption_of_a_small_sphere_in_water_um2_per_um3": {"400 to 700 nm": 11, "700 to 1350 nm": 7.7}, "mean_interband_ε2_from_800_to_2500_nm": 5.6}, "structure": {"cell": {"a": 7.723, "b": 4.564, "c": 10.414, "beta": 107.51}, "sites": [["Ba", "2e", 0.2067, 0.25, 0.3997], ["Ba", "2e", 0.2468, 0.25, 0.9775], ["Al", "2e", 0.5151, 0.25, 0.7372], ["Sb", "2e", 0.6823, 0.25, 0.298], ["As", "2e", 0.8335, 0.25, 0.8258]], "relaxed_in": "r²SCAN+rVV10", "starting_structure": "a calculated one from the Alexandria database"}, "ground_state": {"method": "r²SCAN+rVV10", "program": "dft", "energy_above_hull_meV_per_atom": 121, "magnetic_order": "none"}, "notes_on_the_results": {"notes": ["The free electrons' plasma energy is 2.27 eV (3.6 along b, 1.2 at 31° from a and 1.0 at 14° from c). The plasmon is given for light polarised in the direction in which the crystal conducts best. That polarisation's ε₁ first rises through zero at 1.10 eV, but with an ε₂ of 4.4 that is too damped to count as a plasmon. With such a loss a zero counts only if its width is under a fifth of its energy, and this one's width is 0.48 eV. The lowest zero that is sharp, or has little loss, is the plasmon at 10.94 eV.", "Up to 8 eV, the mean ε₂ of the transitions between bands has local peaks of 9.2 at 1.1 eV, 9.9 at 3.1 eV and 9.0 at 3.9 eV. For light polarised in the direction in which the crystal conducts best, the ε₂ of the transitions between bands is already over 1 at 0.3 eV, the lowest energy that is looked at, so no onset is given. A clear window, in which it stays under 1 just above the plasmon, is looked for only where the plasmon lies under 5 eV.", "At 633 nm, by axis, ε is 4.0 + 4.5i along b, 7.3 + 5.7i at 18° from a and 10 + 7.7i at 36° from c. Depending on the polarisation, the reflectance runs from 22 to 34%, a contrast of 12 points.", "Between 0.5 and 5 eV, a small sphere of it in water absorbs with its most prominent peak at 0.98 eV, where its cross-section for each volume is 9.1 μm² per μm³ and ε is −2.6 + 4.6i for the polarisation that absorbs most. By 5 eV that cross-section has risen further, to 57. The sphere's plasmon needs ε₁ near −3.5 and a small ε₂.", "From 0.37 eV to 0.90 eV the crystal is hyperbolic: ε₁ is negative for one polarisation and positive for another, and in both larger in size than ε₂. The loss matters least at 0.52 eV, where ε is −36 + 11i along b and 10 + 3.3i at 22° from a. Its lower end is set by the positive ε₁, and just beyond it ε is 4.0 + 4.5i at 29° from c. Its upper end is set by the negative ε₁, and just beyond it ε is −4.6 + 4.8i along b."]}, "run_times": {"this_property": ["r²SCAN+rVV10 single point with independent-particle optics (10 atoms, 168 k-points, 84-point k-mesh for the optics, 167 bands, k·p interpolation between the k-points): 43 s on 16 vCPUs (Intel Xeon)."]}}